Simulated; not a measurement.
{"formula": "YMg2Pt2", "space_group": "Cmc2_1", "property": "relaxed structure and formation energy", "method": {"name": "r²SCAN", "program": "our DFT code", "known_error": "On alloys and other crystals with few anions or none in our tests, it missed measured formation enthalpies by 0.05 eV per atom and volumes by 1.5% on average. Its competing phases and elements may have used any of our builds. Put on one zero, their energies agreed within 0.13 meV per atom in nine of ten, but about one magnetic run in fifty ended in another state."}, "notes": ["A learned potential took the relaxation's first steps, and DFT finished it. No distortion of lower symmetry was looked for, except any that an order of spins or orbitals brings, so the crystal may be unstable against one.", "The values with spin–orbit coupling rest on a further run, with no atom moved. All the others leave it out. In our tests on six compounds, our DFT code and VASP differed by 0.01 eV per atom on average in the coupling's effect on the formation energy.", "The hull is built from a list of measured and predicted phases of these elements, in the same method. Most of those were relaxed by a learned potential and then loosely by DFT, which in a few left the potential's cell as it was.", "In our tests the cohesive energies of 22 transition metals missed by 0.4 eV per atom on average, and a compound carries its elements' errors in proportion.", "The states at the Fermi level are averaged over about 0.1 eV.", "A label such as Mg1 counts that element's sites, in the structure's order.", "The formation energy is relative to hcp Y (ferromagnetic in r²SCAN, unlike the real metal; the moments lower that metal by about 40 meV per Y atom), hcp Mg and fcc Pt.", "Our list of phases has no other structure of this formula, so none was compared."], "values": {"formation_energy_eV_per_atom": -0.914, "energy_above_hull_meV_per_atom": 71, "cohesive_energy_eV_per_atom": 4.69, "band_gap_eV": 0.0, "states_at_fermi_level_per_eV_per_atom": 0.43, "unenhanced_sommerfeld_coefficient_mJ_per_K2_per_mol_of_atoms": 1.02, "density_g_per_cm3": 8.69, "volume_Å3_per_atom": 20.17, "magnetic_order": "none", "formation_energy_with_spin_orbit_eV_per_atom": -0.884, "band_gap_with_spin_orbit_eV": 0.0, "states_at_fermi_level_with_spin_orbit_per_eV_per_atom": 0.42, "dimensions_of_bonding": 3, "is_polar": true, "nearest_neighbours_Å": {"Mg–Pt": 2.58, "Y–Pt": 2.92}, "neighbours": {"Y": "7 Pt at 2.92 to 3.42 Å and 8 Mg at 3.33 to 3.59 Å", "Mg1": "5 Pt (1 at 2.61, 2 at 2.66 and 2 at 2.69 Å), 3 Mg (2 at 2.96 and 1 at 3.16 Å) and 4 Y (1 at 3.33 and 3 at 3.59 Å)", "Mg2": "4 Pt (1 at 2.58, 2 at 2.68 and 1 at 2.72 Å), 3 Mg (2 at 2.96 and 1 at 3.16 Å) and 4 Y (2 at 3.49 and 2 at 3.58 Å)", "Pt1": "5 Mg (1 at 2.61, 2 at 2.66 and 2 at 2.68 Å), 1 Pt at 2.76 Å and 3 Y (2 at 3.05 and 1 at 3.35 Å)", "Pt2": "4 Mg (1 at 2.58, 2 at 2.69 and 1 at 2.72 Å), 1 Pt at 2.76 Å and 4 Y (2 at 2.92 and 2 at 3.42 Å)"}, "shortest_distances_of_other_pairs_Å": {"Y–Y": 3.94}, "lowest_mixture_of_other_formulas": [{"formula": "Mg3Pt2", "space_group": "C2/c", "share_of_atoms": 0.5, "formation_energy_eV_per_atom": -0.82, "structure_is_from": "our own calculations"}, {"formula": "YMgPt", "space_group": "Pnma", "share_of_atoms": 0.3, "formation_energy_eV_per_atom": -1.016, "structure_is_from": "our own calculations"}, {"formula": "YPt", "space_group": "Pnma", "share_of_atoms": 0.2, "formation_energy_eV_per_atom": -1.351, "structure_is_from": "the Materials Project"}], "energy_above_that_mixture_meV_per_atom": 71}, "structure": {"cell": {"a": 3.938, "b": 12.676, "c": 8.08}, "sites": [["Y", "4a", 0, 0.0935, 0], ["Mg", "4a", 0, 0.1809, 0.3888], ["Mg", "4a", 0, 0.3765, 0.1463], ["Pt", "4a", 0, 0.2648, 0.6838], ["Pt", "4a", 0, 0.4596, 0.8362]], "relaxed_in": "r²SCAN", "before_relaxation": {"source": "a calculated one from the Alexandria database", "space_group": "Cmc2_1", "cell": {"a": 3.979, "b": 12.722, "c": 8.133}, "sites": [["Y", "4a", 0, 0.0945, 0], ["Mg", "4a", 0, 0.1804, 0.3892], ["Mg", "4a", 0, 0.3764, 0.1466], ["Pt", "4a", 0, 0.2649, 0.6841], ["Pt", "4a", 0, 0.4607, 0.8385]]}}, "notes_on_the_results": {"notes": ["No lower state came from starting with parallel spins."]}, "run_times": {"relaxation_and_ground_state": ["The learned potential PET-MAD, first guess at the structure, which DFT may not use (10 atoms): 15 s on 4 vCPUs (AMD EPYC).", "Our DFT code, r²SCAN single point, 5 runs (10 atoms): from 21 s (162 k-points, light settings) to 55 s (450 k-points) on 4 vCPUs (Intel Xeon), summing to 2.9 min.", "Our DFT code, r²SCAN relaxation (10 atoms, 240 k-points, 6 steps): 16 s on 16 vCPUs (Intel Xeon).", "Our DFT code, r²SCAN single point with band energies (10 atoms, 240 k-points, bands at 208 k-points): 28 s on 16 vCPUs (Intel Xeon).", "Our DFT code, r²SCAN single point with density of states (10 atoms, 96 k-points, 768-point k-mesh for the density of states): 17 s on 16 vCPUs (Intel Xeon).", "Our DFT code, r²SCAN+SOC single point with density of states (10 atoms, 96 k-points, 768-point k-mesh for the density of states): 69 s on 16 vCPUs (Intel Xeon).", "Together these used 47 vCPU-minutes."]}}